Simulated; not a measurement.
{"formula": "Na2In2SiS6", "space_group": "Cc", "property": "piezoelectric response", "method": {"name": "r²SCAN, from the Berry phases and stresses of strained cells, the Born charges and the vibrations at Γ, at 0 K", "program": "dft", "known_error": "In our tests of r²SCAN on three crystals like wurtzite, d₃₃ was 2 to 20% from the measured one, and a soft crystal's coefficients, or those whose electrons' and atoms' parts largely cancel, can be much further off."}, "notes": ["The coefficients are the independent ones of one domain, in Voigt's notation, with x along a and y in the plane of a and b. e is for a held strain, and d for a free crystal. Both change sign in the inverted crystal.", "The remaining notes are on the crystal's structure and ground state.", "The gap in r²SCAN is typically 20 to 30% too narrow, by our tests."], "values": {"largest_longitudinal_e_C_per_m2": 0.29, "largest_longitudinal_d_pC_per_N": 16.1, "largest_shear_d_pC_per_N": 26.7, "size_of_hydrostatic_d_pC_per_N": 3.2, "largest_longitudinal_g_mV_m_per_N": 201, "largest_thickness_coupling_k2_percent": 3.0, "largest_shear_thickness_coupling_k2_percent": 5.8, "largest_clamped_film_e31f_C_per_m2": 0.31, "largest_harvesting_figure_GPa": 1.3, "e_C_per_m2": {"e11": 0.25, "e12": -0.04, "e13": -0.17, "e15": 0.0, "e24": 0.12, "e26": -0.08, "e31": -0.09, "e32": 0.07, "e33": -0.2, "e35": -0.11}, "d_pC_per_N": {"d11": 15.9, "d12": -10.6, "d13": -7.6, "d15": -0.6, "d24": 13.1, "d26": -6.0, "d31": -5.0, "d32": 8.8, "d33": -6.0, "d35": -10.1}, "elastic_constants_GPa": {"C11": 41.0, "C12": 24.2, "C13": 19.4, "C22": 30.2, "C23": 13.3, "C33": 44.3, "C44": 9.2, "C55": 14.4, "C66": 14.8, "C15": -1.6, "C25": -0.3, "C35": -4.3, "C46": 0.4}}, "structure": {"cell": {"a": 12.023, "b": 7.901, "c": 12.318, "beta": 108.26}, "sites": [["Na", "4a", 0, 0.0718, 0], ["Na", "4a", 0.2199, 0.2915, 0.6811], ["In", "4a", 0.0433, 0.4116, 0.3175], ["In", "4a", 0.3606, 0.0524, 0.0157], ["Si", "4a", 0.2978, 0.2176, 0.2592], ["S", "4a", 0.0235, 0.279, 0.4901], ["S", "4a", 0.2235, 0.0071, 0.3188], ["S", "4a", 0.2243, 0.2354, 0.079], ["S", "4a", 0.256, 0.4432, 0.3359], ["S", "4a", 0.421, 0.2045, 0.6333], ["S", "4a", 0.4841, 0.2181, 0.3083]], "relaxed_in": "r²SCAN", "starting_structure": "a measured one from the Crystallography Open Database"}, "ground_state": {"method": "r²SCAN", "program": "dft", "energy_above_hull_meV_per_atom": 0, "magnetic_order": "none"}, "notes_on_the_results": {"notes": ["The longitudinal e is largest in size along (x, y, z) = (0.36, 0.00, 0.93), at −0.29 C/m². Of that, +0.28 comes from the electrons with the atoms held, and −0.57 from the atoms' shifts.", "A plate's most nearly longitudinal thickness vibration has a coupling k² of up to 3.0%, with the plate's normal along (x, y, z) = (0.39, 0.00, 0.92). Along it, the static permittivity with the cell held is 7.5, and the stiffness against stretching is 40 GPa. A shear thickness vibration's k² is up to 5.8%, with the normal along (x, y, z) = (0.82, 0.00, 0.57). Its motion is along (x, y, z) = (−0.56, 0.00, 0.83), with an e of 0.21 C/m² in size and a stiffness at zero field of 11.1 GPa. The static permittivity along that normal is 7.5.", "In a film that its substrate holds in the plane, the transverse coefficient e₃₁,f, which is the charge on its faces for a stretch in the plane, is up to 0.31 C/m² in size, with the film's normal along (x, y, z) = (0.97, 0.20, 0.15). With that normal, e₃₁,f is −0.31 C/m² for a stretch along (x, y, z) = (−0.11, −0.22, 0.97), against −0.15 for one across that. Of the −0.31, +0.27 comes from the electrons with the atoms held, and −0.58 from the atoms' shifts. The harvesting figure e₃₁,f²/ε is up to 1.3 GPa, with the normal along (x, y, z) = (0.95, 0.28, 0.17), where e₃₁,f is 0.30 C/m² in size and the film's relative permittivity is 8.1.", "In size, the largest longitudinal d is 16.1 pC/N, along (x, y, z) = (−1.00, 0.00, 0.07). The largest voltage coefficient g of a plate with electrodes on its faces, which is d over the free crystal's permittivity, both along its normal, is 201 mV m/N, along (x, y, z) = (−1.00, 0.00, 0.03). The largest shear coefficient of any cut is 26.7 pC/N in size, with the field along (x, y, z) = (−0.79, 0.51, 0.34), and the shear in a plane that contains the field. The hydrostatic coefficient, which is the polarisation that an equal pressure on all sides gives, is 3.2 pC/N in size."]}, "run_times": {"this_property": ["r²SCAN DFPT Γ-point phonons, permittivity and Born charges with their ground state (22 atoms, 30 k-points, further k-points of its own for the field's response): 7 s on one H100 GPU.", "r²SCAN single point with Berry-phase polarisation, 5 runs (22 atoms, 32 k-points): 41 to 42 s each on 4 vCPUs (Intel Xeon), summing to 3.5 min.", "r²SCAN single point with Berry-phase polarisation, 4 runs (22 atoms, 32 k-points): 11 to 24 s each on 16 vCPUs, summing to 65 s.", "Together these used 31 vCPU-minutes and 7 s of an H100."]}}